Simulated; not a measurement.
{"material": "amorphous SiO₂/largely crystalline HfO₂ with an oxide layer of 75% Yb and 25% Ta", "family": "dipole layers between amorphous silica and largely crystalline hafnia", "design": {"dopant": "Yb", "codopant": "Ta", "share": 25}, "added_cations_1e14_per_cm2": {"Ta": 1.81, "Yb": 5.44}, "method": "Learned potentials made this structure. NEP89 quenched the two films, and PET-MAD relaxed them, and then, with every mass set to 25 u, melted the middle of the stack at 5000 K, held it at 3200 K for 4.5 ps, cooled it to 1400 K in 9 ps and then to 100 K, and relaxed it. r²SCAN in VASP at 420 eV (PAW, Γ point, dipole correction) then relaxed it for up to 12 steps, towards 0.12 eV/Å. Atoms tagged 0 stayed where the potentials put them, and those tagged 2 moved as one body. A threshold shift is the vacuum step of a blank, which is the same stack with a layer of HfO₂, less this stack's. The learned potential is poor for open 4f shells, so it melted Lu in place of Yb, and only the DFT relaxation tells the two apart. There Yb is trivalent, with its 4f electrons held in the core, so their levels are left out of the gap. Our DFT code has no PAW file of Eu, Gd or Yb with 4f in the core, so VASP calculated these cells. The undoped ones are our DFT code's.", "check_against_measurements": "This method missed its check: for six elements, differences between mean shifts were 0.32 V off, where 0.25 was allowed and predicting no change gives 0.44. That supports a large change's direction, and not its size. The other quantities are unchecked. No measured shift was compared for Yb.", "limits": "There is no silicon channel, gate metal or fixed charge, and the layer was put at the interface by hand. The potentials have no explicit long-range electrostatics. PET-MAD's energies favour large dipoles more than r²SCAN's do, so it probably exaggerates differences between layers. The slab's free faces can set its gap. The melt's height is fixed by an assumed volume for each oxide, which the added thickness mostly repeats.", "note": "This is one small glass. Its step scatters from glass to glass by 0.6 to 1.2 V, depending on the layer, so only the mean of many is a prediction. A state's shares are of its weight inside VASP's PAW spheres, and another division would give other shares.", "zero_of_the_shifts": "The blank only adds HfO₂ to HfO₂, which should shift nothing, yet its vacuum step lies 0.26 ± 0.05 V from that of the stack with no layer, for an unknown cause. So the zero of these shifts is unsure by about that much, and those from the blank were mostly more negative than the measured ones.", "threshold_shift_of_all_cells_V": {"mean": 0.003, "standard_error": 0.075, "cells": 128, "mean_from_the_stack_with_no_layer": 0.268}, "r2SCAN": {"vacuum_step_hafnia_less_silica_eV": -0.81, "slab_gap_eV": 3.539, "highest_filled_state_shares": {"Si": 0.0, "O": 0.95, "Hf": 0.05, "Yb": 0.0, "Ta": 0.0}, "lowest_empty_state_shares": {"Si": 0.01, "O": 0.1, "Hf": 0.21, "Yb": 0.04, "Ta": 0.64}, "threshold_shift_V": -0.734, "largest_force_left_eV_per_angstrom": 0.112, "dopants": {"Ta": {"effective_coordination_number": 5.42, "oxygen_bond_angstrom": 1.982, "share_of_its_oxygens_on_Si": 0.36, "share_of_its_oxygens_on_Hf": 0.45}, "Yb": {"effective_coordination_number": 5.26, "oxygen_bond_angstrom": 2.205, "share_of_its_oxygens_on_Si": 0.41, "share_of_its_oxygens_on_Hf": 0.59}}, "Si_O_Si_bridges": 42, "oxygens_on_one_Si": 12, "O_O_bonds": 0}, "structure_from_the_learned_potentials": {"cell_angstrom": [10.5, 10.5, 29.0], "elements": "Si O Si Si Si O O O O Si O O Si O O O O O Si O O Si O O Si Si O Si O Si O O O O Si O O Si O Si O O O Si Si O Si Si Si O Si O O O Si O O O O O O O O Si O O O O O Si O O Hf O Hf O O O O O O Hf O O O Hf Hf O Hf O O Hf Hf Hf O O Hf O Hf O O Hf Hf Hf O Hf O O O Hf O O Hf Hf Hf O O O O O O Hf O O Hf O O O O O O O O O O Hf O O Hf Hf O O O O Yb O O O O Yb O O O Yb Ta O O O Ta O O Yb O Yb Yb O", "tags": "0000100111000100000111001101100111011011100001101100001110011011110010002212121222122121222221112111211221222211221221211221112222211111121111111111111111111111111111", "positions_angstrom": [[8.664, 9.329, 6.343], [10.185, 8.838, 6.282], [7.684, 6.596, 6.196], [7.259, 2.282, 8.622], [9.022, 8.444, 11.264], [2.057, 10.131, 6.264], [5.978, 1.662, 7.828], [2.774, 5.222, 11.048], [4.193, 1.134, 14.53], [2.799, 2.422, 9.202], [9.453, 3.037, 5.349], [3.985, 9.291, 7.739], [4.941, 5.082, 6.369], [10.333, 0.335, 9.817], [10.035, 4.465, 7.598], [1.264, 8.725, 8.328], [8.048, 9.364, 7.863], [1.68, 3.224, 8.396], [7.469, 8.053, 8.663], [5.053, 9.037, 15.588], [3.69, 7.314, 9.784], [3.624, 10.093, 11.349], [6.226, 5.941, 5.853], [8.746, 0.332, 5.733], [5.326, 4.318, 9.236], [4.021, 6.208, 10.925], [8.416, 2.32, 7.507], [9.041, 0.81, 10.753], [4.24, 3.137, 9.338], [5.539, 1.998, 6.283], [4.389, 0.881, 6.012], [6.794, 6.982, 14.21], [0.041, 8.396, 10.67], [7.839, 1.399, 9.841], [3.386, 0.126, 7.054], [2.145, 2.617, 10.721], [0.517, 4.694, 10.105], [2.026, 5.938, 6.217], [8.556, 9.967, 11.511], [4.783, 1.83, 13.131], [6.823, 3.734, 9.15], [6.88, 1.986, 5.36], [7.811, 8.13, 5.595], [4.512, 8.522, 9.041], [0.859, 4.606, 8.512], [9.193, 1.844, 12.027], [0.803, 4.015, 14.292], [1.22, 8.806, 6.706], [1.625, 4.11, 11.181], [5.318, 5.278, 10.533], [9.922, 4.499, 5.97], [8.8, 5.603, 5.574], [1.813, 5.718, 7.818], [5.887, 7.891, 8.522], [8.213, 7.821, 14.159], [1.13, 4.1, 12.71], [6.422, 1.548, 13.352], [4.932, 5.23, 7.973], [3.539, 5.602, 5.751], [2.201, 10.028, 10.516], [1.945, 3.116, 15.119], [0.9, 5.006, 5.453], [4.736, 9.588, 10.256], [0.86, 9.504, 9.773], [7.981, 7.862, 10.171], [8.889, 7.684, 12.681], [4.967, 3.49, 6.059], [1.839, 7.519, 5.964], [3.455, 9.247, 12.682], [8.409, 1.913, 5.936], [7.998, 6.759, 7.811], [3.024, 1.074, 8.297], [6.399, 5.154, 22.125], [7.51, 3.404, 21.834], [6.649, 10.497, 18.843], [10.232, 10.401, 21.637], [1.201, 5.415, 15.111], [7.841, 1.655, 23.648], [3.582, 3.959, 17.924], [5.032, 1.651, 23.6], [10.231, 3.397, 21.633], [3.734, 10.401, 23.223], [0.279, 0.057, 15.084], [2.262, 10.4, 21.831], [7.512, 10.406, 21.835], [2.071, 7.088, 19.295], [1.147, 1.651, 22.114], [6.113, 4.976, 19.974], [1.149, 8.651, 22.116], [2.59, 8.652, 23.646], [2.59, 1.654, 23.64], [8.986, 3.401, 23.221], [1.149, 5.15, 22.115], [9.767, 1.748, 19.163], [9.946, 9.03, 17.219], [9.808, 3.401, 14.357], [6.4, 8.655, 22.123], [4.5, 6.623, 12.401], [9.489, 5.036, 18.645], [6.409, 4.304, 17.462], [4.983, 10.404, 21.64], [6.022, 6.889, 19.394], [2.231, 3.368, 19.364], [8.986, 10.403, 23.223], [7.843, 5.152, 23.651], [2.929, 0.26, 18.982], [10.284, 1.652, 23.593], [5.033, 5.152, 23.599], [2.261, 6.901, 21.833], [6.396, 1.654, 22.124], [4.512, 3.397, 13.105], [8.946, 4.819, 16.844], [3.735, 6.9, 23.225], [3.732, 3.401, 23.224], [9.49, 8.432, 19.099], [10.229, 6.9, 21.633], [5.033, 8.651, 23.596], [7.431, 10.001, 17.061], [2.59, 5.151, 23.645], [9.114, 7.119, 15.313], [6.476, 1.67, 19.955], [8.989, 6.901, 23.224], [7.843, 8.657, 23.65], [8.827, 10.416, 19.299], [5.548, 3.224, 18.991], [6.69, 8.728, 19.921], [4.982, 6.902, 21.64], [10.284, 5.149, 23.59], [4.982, 3.401, 21.641], [2.262, 3.403, 21.828], [10.285, 8.646, 23.592], [2.57, 6.414, 17.287], [3.828, 2.044, 19.53], [0.213, 6.735, 18.266], [0.459, 3.527, 18.453], [4.018, 8.232, 17.153], [1.718, 5.205, 20.017], [7.511, 6.905, 21.84], [7.826, 2.991, 16.711], [3.029, 4.827, 16.147], [5.846, 7.152, 17.424], [8.263, 6.73, 18.969], [6.271, 1.777, 17.4], [2.57, 8.244, 15.525], [2.196, 0.993, 15.365], [7.494, 4.028, 12.417], [0.799, 8.556, 20.021], [4.16, 1.067, 11.829], [4.052, 7.316, 19.21], [7.137, 5.957, 16.168], [2.368, 1.121, 17.386], [8.456, 3.248, 18.954], [4.463, 5.67, 15.152], [5.772, 5.024, 13.27], [8.157, 2.704, 13.43], [4.714, 9.994, 18.268], [2.374, 8.939, 18.174], [7.163, 3.929, 14.969], [9.18, 10.393, 16.001], [8.086, 1.467, 15.228], [9.492, 1.483, 17.224], [0.699, 7.346, 16.166], [8.069, 9.414, 14.61], [6.112, 0.343, 15.43], [4.095, 7.912, 14.056], [1.234, 1.529, 19.896]]}, "structure_after_r2SCAN": {"cell_angstrom": [10.5, 10.5, 29.0], "elements": "Si O Si Si Si O O O O Si O O Si O O O O O Si O O Si O O Si Si O Si O Si O O O O Si O O Si O Si O O O Si Si O Si Si Si O Si O O O Si O O O O O O O O Si O O O O O Si O O Hf O Hf O O O O O O Hf O O O Hf Hf O Hf O O Hf Hf Hf O O Hf O Hf O O Hf Hf Hf O Hf O O O Hf O O Hf Hf Hf O O O O O O Hf O O Hf O O O O O O O O O O Hf O O Hf Hf O O O O Yb O O O O Yb O O O Yb Ta O O O Ta O O Yb O Yb Yb O", "tags": "0000100111000100000111001101100111011011100001101100001110011011110010002212121222122121222221112111211221222211221221211221112222211111121111111111111111111111111111", "positions_angstrom": [[8.664, 9.329, 6.343], [10.185, 8.838, 6.282], [7.684, 6.596, 6.196], [7.259, 2.282, 8.622], [9.057, 8.42, 11.224], [2.057, 10.131, 6.264], [5.978, 1.662, 7.828], [2.742, 5.197, 10.953], [4.271, 1.155, 14.384], [2.799, 2.415, 9.199], [9.453, 3.037, 5.349], [3.985, 9.291, 7.739], [4.941, 5.082, 6.369], [10.319, 0.313, 9.737], [10.035, 4.465, 7.598], [1.264, 8.725, 8.328], [8.048, 9.364, 7.863], [1.68, 3.224, 8.396], [7.469, 8.053, 8.663], [5.038, 8.974, 15.433], [3.642, 7.29, 9.672], [3.581, 10.113, 11.334], [6.226, 5.941, 5.853], [8.746, 0.332, 5.733], [5.326, 4.304, 9.223], [3.964, 6.201, 10.823], [8.416, 2.32, 7.507], [9.049, 0.79, 10.701], [4.241, 3.128, 9.33], [5.539, 1.998, 6.283], [4.389, 0.881, 6.012], [6.809, 6.87, 14.051], [0.071, 8.38, 10.635], [7.813, 1.351, 9.812], [3.386, 0.126, 7.054], [2.126, 2.591, 10.706], [0.47, 4.674, 10.088], [2.026, 5.938, 6.217], [8.603, 9.944, 11.484], [4.815, 1.86, 12.985], [6.826, 3.734, 9.144], [6.88, 1.986, 5.36], [7.811, 8.13, 5.595], [4.512, 8.522, 9.041], [0.859, 4.606, 8.512], [9.262, 1.853, 11.917], [0.784, 3.892, 14.22], [1.22, 8.806, 6.706], [1.593, 4.085, 11.14], [5.296, 5.275, 10.516], [9.922, 4.499, 5.97], [8.8, 5.603, 5.574], [1.813, 5.718, 7.818], [5.887, 7.891, 8.522], [8.22, 7.712, 14.034], [1.102, 4.088, 12.65], [6.448, 1.558, 13.125], [4.932, 5.23, 7.973], [3.539, 5.602, 5.751], [2.189, 10.048, 10.472], [1.948, 2.966, 14.959], [0.9, 5.006, 5.453], [4.715, 9.515, 10.31], [0.854, 9.504, 9.742], [7.985, 7.851, 10.158], [8.954, 7.586, 12.59], [4.967, 3.49, 6.059], [1.839, 7.519, 5.964], [3.325, 9.373, 12.722], [8.409, 1.913, 5.936], [7.998, 6.759, 7.811], [3.024, 1.074, 8.297], [6.377, 4.948, 21.842], [7.489, 3.198, 21.551], [6.673, 10.319, 18.638], [10.21, 10.196, 21.354], [1.182, 5.286, 15.031], [7.819, 1.449, 23.365], [3.567, 3.823, 17.697], [5.01, 1.446, 23.317], [10.209, 3.191, 21.35], [3.713, 10.195, 22.94], [0.281, -0.092, 14.861], [2.241, 10.195, 21.548], [7.49, 10.2, 21.552], [2.062, 6.917, 19.069], [1.125, 1.445, 21.831], [6.094, 4.786, 19.717], [1.127, 8.445, 21.833], [2.568, 8.446, 23.363], [2.568, 1.448, 23.357], [8.965, 3.196, 22.938], [1.127, 4.944, 21.832], [9.761, 1.609, 18.938], [9.959, 8.904, 17.005], [9.784, 3.312, 14.274], [6.378, 8.45, 21.84], [4.448, 6.696, 12.261], [9.523, 4.885, 18.413], [6.39, 4.154, 17.219], [4.961, 10.198, 21.357], [5.999, 6.697, 19.162], [2.221, 3.191, 19.114], [8.964, 10.198, 22.94], [7.821, 4.947, 23.368], [2.932, 0.106, 18.748], [10.262, 1.446, 23.31], [5.011, 4.947, 23.316], [2.239, 6.695, 21.55], [6.374, 1.449, 21.841], [4.534, 3.422, 12.931], [8.948, 4.659, 16.635], [3.713, 6.695, 22.942], [3.711, 3.195, 22.94], [9.465, 8.27, 18.84], [10.208, 6.694, 21.35], [5.011, 8.445, 23.313], [7.438, 9.863, 16.86], [2.568, 4.945, 23.362], [9.108, 7.005, 15.189], [6.463, 1.503, 19.705], [8.967, 6.696, 22.941], [7.821, 8.452, 23.367], [8.828, 10.268, 19.058], [5.53, 3.041, 18.722], [6.71, 8.528, 19.665], [4.96, 6.696, 21.357], [10.263, 4.944, 23.307], [4.96, 3.196, 21.358], [2.24, 3.197, 21.545], [10.263, 8.441, 23.309], [2.588, 6.303, 17.071], [3.819, 1.883, 19.258], [0.209, 6.581, 18.022], [0.446, 3.334, 18.221], [4.028, 8.119, 17.002], [1.664, 5.019, 19.745], [7.489, 6.699, 21.557], [7.842, 2.866, 16.516], [3.046, 4.722, 15.949], [5.808, 6.996, 17.209], [8.247, 6.543, 18.67], [6.278, 1.633, 17.18], [2.54, 8.225, 15.391], [2.242, 0.781, 15.086], [7.513, 4.053, 12.225], [0.738, 8.351, 19.773], [4.154, 1.091, 11.704], [4.044, 7.152, 18.998], [7.169, 5.827, 16.014], [2.407, 0.892, 17.102], [8.452, 3.107, 18.698], [4.409, 5.633, 14.927], [5.785, 5.061, 13.048], [8.128, 2.716, 13.268], [4.727, 9.836, 18.085], [2.378, 8.774, 18.042], [7.172, 3.856, 14.77], [9.184, 10.284, 15.794], [8.081, 1.361, 15.031], [9.489, 1.348, 17.016], [0.708, 7.254, 15.991], [8.049, 9.307, 14.424], [6.125, 0.257, 15.262], [4.04, 7.885, 13.945], [1.232, 1.343, 19.622]]}, "run_times": ["melt and quench of 2 cells with the learned potential PET-MAD, 64 runs (166 atoms): 2,061 to 5,567 s each on 4 vCPUs (AMD EPYC, Intel Xeon).", "r²SCAN relaxation in VASP, 128 runs (166 atoms): 935 to 7,889 s each on 16 vCPUs (AMD EPYC, Intel Xeon).", "HSE06 single point in VASP, 4 runs (166 atoms): 1,552 to 1,945 s each on 16 vCPUs (AMD EPYC)."]}